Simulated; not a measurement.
{"material": "Al0.67Sc0.33N with Ga on 50% of the cation sites, stress-free", "series": ["Wurtzites with 24 Ga on cation sites, in a cell of 48 formula units, stress-free: the host changes", "Al0.67Sc0.33N with n Ga on cation sites, in a cell of 48 formula units, stress-free: the number n changes"], "method": "Plane-wave PAW DFT in our DFT code, with static nuclei, in a neutral periodic cell of 48 formula units, Ga24Sc16Al8N48. Structures were searched with the learned potential PET-MAD, which also proposed the steps, and relaxed on r²SCAN+rVV10's forces at the k-point (¼, ¼, ¼). Values in r²SCAN, PBEsol and LDA are each relaxed again in that functional, on its own lattice, and HSE06's are single points on the r²SCAN+rVV10 structures. Energies, gaps and charges are taken on four k-points that include Γ, after a search for lower electronic states, which also tries spin in the main method, and in the others if the gap is narrow. A gap is between the last filled and the first empty level there, a defect's included. The smooth cutoff is centred at 570 eV, or 510 eV in HSE06. The cell's size and c/a are free, and it keeps its hexagonal shape. The cations are in one fixed quasi-random arrangement. Coordinations are Hoppe's effective ones, with their weighted bond lengths. The dopants' and vacancies' sites aren't searched again in the reversed state, so it can differ in energy. Uniform reversal is a climbing elastic band on which the columns of atoms along c are held in step. The atoms are otherwise free. A barrier is its top over the starting state. That top wasn't tested for a second unstable direction, so a lower way may lie beside it. The polarisation is half the charge that a reversal moves along c, by Berry phases. Those phases, and the images' and the reversed state's energies, are at (¼, ¼, ¼). The steepest slope is the field along c at which the band's own path would run downhill throughout. Nothing is relaxed in a field, so it only estimates the intrinsic coercive field. Real films switch by nuclei and moving walls, at lower fields. The free path holds no atoms, and its barrier depends on the cell's size. It was searched with PET-MAD, on which its way between the saddles rests. The other methods have only the saddle that is highest in the main one.", "known_errors": ["The checks against measurements give mean differences, for r²SCAN+rVV10 unless another method is named. Our marks were set beforehand. A value's is in brackets, and changes between compositions or stresses have to be within 50% of their size, with 80% going the right way.", "The polarisation, against the remanent one of AlScN, AlBN, AlYN, AlGdN, GaScN and ZnMgO films: 7% off on 15 values (mark 10%); the changes are 37% off; 6 of 6 go the right way. This met our marks.", "The steepest slope of a uniform reversal's energy against its polarisation, in stress-free cells, against alloy films' coercive fields: 4.0 times as large on 9 values (mark 50%). This missed our marks. In clamped AlScN it's 6 times. Films switch by nuclei and moving walls.", "That slope's relative changes, against those of coercive fields: the changes are 39% off; 12 of 14 go the right way. This met our marks.", "Barriers have no measured values. Other dopants weren't checked, nor the effects of vacancies.", "VASP's r²SCAN+rVV10 differs by 1% on 6 barriers (of 228 meV per formula unit on average).", "In undoped crystals, on 24 barriers (of 409 meV per formula unit on average), the differences from the RPA are 3% for r²SCAN+rVV10, 4% for r²SCAN, 8% for PBEsol, 4% for LDA and 2% for HSE06.", "The free path is searched twice, the second time harder, and the lower sound one is kept. ", "Our DFT code warns that the Berry phases' mesh is coarse, but 2×2×4 k-points changed 7 polarisations by 0.2% at most.", "Another quasi-random arrangement of the dopants changed 12 uniform barriers by 4% on average, and 19 meV per formula unit at most."], "starting_state": {"r²SCAN+rVV10": {"a_A": 3.287, "c_A": 5.152, "c_over_a": 1.567, "mean_u": 0.3876, "least_and_most_buckling_of_a_column_A": [0.43, 0.7], "volume_per_cation_site_A3": 24.1, "by_element": {"Ga": {"coordination": 4.0, "bond_A": 1.96, "bader_charge_e": 1.64}, "Al": {"coordination": 4.0, "bond_A": 1.903, "bader_charge_e": 2.49}, "Sc": {"coordination": 4.0, "bond_A": 2.076, "bader_charge_e": 1.89}, "N": {"coordination": 3.9, "bond_A": 1.978, "bader_charge_e": -1.87}}}, "gap_eV": {"r²SCAN+rVV10": 3.22, "HSE06": 4.02}}, "uniform_reversal": {"by the layered hexagonal structure": {"motion": "Each buckled layer flattens, and buckles the other way.", "barrier_meV_per_formula_unit": {"r²SCAN+rVV10": 182.2, "r²SCAN": 193.8, "PBEsol": 158.3, "LDA": 155.6, "HSE06": 188.8}, "polarisation_uC_per_cm2": {"r²SCAN+rVV10": 116.1, "r²SCAN": 116.3, "PBEsol": 116.1, "LDA": 117.7}, "steepest_slope_as_a_field_there_and_back_MV_per_cm": {"r²SCAN+rVV10": [18.9, 19.0], "r²SCAN": [19.9, 19.9], "PBEsol": [16.7, 16.3], "LDA": [16.5, 16.5]}, "reversed_state's_energy_meV_per_formula_unit": {"r²SCAN+rVV10": 0.7, "r²SCAN": 0.7, "PBEsol": 0.6, "LDA": 0.7}, "r²SCAN+rVV10": {"anions'_mean_travel_against_the_cations_A": 1.159, "effective_charge_of_an_anion_over_that_travel_e": -3.01, "images": {"charge_switched_uC_per_cm2": [0.0, 6.9, 16.5, 29.6, 48.4, 76.9, 116.4, 156.4, 184.3, 202.8, 215.7, 225.3, 232.2], "energy_meV_per_formula_unit": [0.0, 8.2, 32.0, 69.2, 115.8, 161.7, 181.8, 161.1, 115.7, 69.7, 32.8, 8.9, 0.7], "largest_force_left_eV_per_A": 0.04}}, "top": {"r²SCAN+rVV10": {"a_A": 3.445, "c_A": 4.477, "c_over_a": 1.3, "mean_u": 0.5003, "least_and_most_buckling_of_a_column_A": [-0.01, 0.01], "volume_per_cation_site_A3": 23.01, "by_element": {"Ga": {"coordination": 4.2, "bond_A": 2.003, "bader_charge_e": 1.68}, "Al": {"coordination": 4.2, "bond_A": 1.97, "bader_charge_e": 2.5}, "Sc": {"coordination": 4.7, "bond_A": 2.121, "bader_charge_e": 1.89}, "N": {"coordination": 4.3, "bond_A": 2.033, "bader_charge_e": -1.89}}}, "gap_eV": {"r²SCAN+rVV10": 2.21, "HSE06": 3.04}}}}, "lowest_free_path_found": {"search": "PET-MAD relaxed 10 paths, towards 1 reversed state. The one that was kept, by its r²SCAN+rVV10 top, began as the route by the layered hexagonal structure, taken by single columns. It has 16 high summits in PET-MAD, of which r²SCAN+rVV10 refined 2.", "barrier_meV_per_formula_unit": {"r²SCAN+rVV10": 79.4, "r²SCAN": 75.7, "PBEsol": 74.5, "LDA": 78.6, "HSE06": 73.7}, "r²SCAN+rVV10": {"barrier_eV_per_cell": 3.81, "barrier_over_the_lowest_uniform_one": 0.44, "columns_at_the_top": {"under a fifth of the way": 10, "on their way": 1, "over four fifths of the way": 13}}, "top": {"r²SCAN+rVV10": {"a_A": 3.303, "c_A": 5.181, "c_over_a": 1.568, "mean_u": 0.5122, "least_and_most_buckling_of_a_column_A": [-0.69, 0.7], "volume_per_cation_site_A3": 24.48, "by_element": {"Ga": {"coordination": 3.9, "bond_A": 1.954, "bader_charge_e": 1.64}, "Al": {"coordination": 4.0, "bond_A": 1.899, "bader_charge_e": 2.49}, "Sc": {"coordination": 4.0, "bond_A": 2.076, "bader_charge_e": 1.89}, "N": {"coordination": 3.8, "bond_A": 1.973, "bader_charge_e": -1.87}}}, "gap_eV": {"r²SCAN+rVV10": 2.92, "HSE06": 3.69}}}, "changes": {"from": "AlN with Sc on 33.3% of the cation sites, stress-free", "the barrier to uniform reversal by the layered hexagonal structure, in meV per formula unit": {"r²SCAN+rVV10": 100.4, "r²SCAN": 102.6, "PBEsol": 105.6, "LDA": 109.6, "HSE06": 108.5, "methods_agree_on_the_sign": "yes"}, "the barrier on the lowest free path found, in meV per formula unit": {"r²SCAN+rVV10": 19.4, "HSE06": 16.8, "methods_agree_on_the_sign": "yes"}, "the polarisation that reverses by the layered hexagonal structure, in μC/cm²": {"r²SCAN+rVV10": 5.6, "r²SCAN": 5.0, "PBEsol": 7.7, "LDA": 9.1, "methods_agree_on_the_sign": "yes"}}, "r²SCAN+rVV10_structure_at_the_top_by_the_layered_hexagonal_structure": {"cell_A": [[10.334, 0.0, 0.0], [0.0, 11.933, 0.0], [0.0, 0.0, 8.955]], "fractional_positions": {"Ga": "0.0003 0.0102 0.9689; 0.1638 0.2503 0.9728; 0.9955 0.0045 0.4726; 0.1601 0.2490 0.4699; 0.9943 0.1690 0.7191; 0.1604 0.4167 0.7192; 0.9988 0.6726 0.2194; 0.9922 0.4991 0.4687; 0.9961 0.6696 0.7198; 0.3309 0.1638 0.2222; 0.4988 0.4098 0.2259; 0.5058 0.2461 0.4735; 0.5042 0.9170 0.2208; 0.5052 0.9150 0.7231; 0.8337 0.2485 0.9782; 0.6709 0.9971 0.4730; 0.8312 0.2464 0.4673; 0.6723 0.1634 0.7238; 0.8342 0.4150 0.7214; 0.6627 0.5004 0.9744; 0.8389 0.9217 0.2213; 0.6697 0.4995 0.4724; 0.8304 0.7529 0.4725; 0.6752 0.6692 0.7214", "Al": "0.9981 0.1612 0.2247; 0.1594 0.9222 0.2245; 0.1601 0.9221 0.7175; 0.3361 0.4987 0.9713; 0.5028 0.7436 0.9674; 0.5072 0.7509 0.4774; 0.6704 0.1613 0.2244; 0.8387 0.9216 0.7198", "Sc": "0.1647 0.4110 0.2215; 0.9987 0.4986 0.9665; 0.1640 0.7557 0.9708; 0.1583 0.7535 0.4712; 0.3328 0.9958 0.9720; 0.5025 0.2513 0.9796; 0.3379 0.9978 0.4701; 0.3285 0.1695 0.7205; 0.5089 0.4163 0.7218; 0.3376 0.6691 0.2217; 0.3339 0.4957 0.4729; 0.3358 0.6692 0.7221; 0.6701 0.9982 0.9712; 0.8282 0.4103 0.2239; 0.8328 0.7554 0.9678; 0.6677 0.6664 0.2254", "N": "0.0005 0.0024 0.2229; 0.1621 0.2355 0.2243; 0.9963 0.1669 0.4637; 0.1543 0.4137 0.4687; 0.0008 0.0047 0.7188; 0.1512 0.2550 0.7191; 0.9989 0.1724 0.9804; 0.1778 0.4147 0.9732; 0.9956 0.5096 0.2177; 0.1608 0.7611 0.2219; 0.9870 0.6619 0.4729; 0.1563 0.9254 0.4696; 0.9979 0.5018 0.7186; 0.1585 0.7608 0.7201; 0.9989 0.6675 0.9673; 0.1554 0.9262 0.9728; 0.3311 0.9962 0.2230; 0.5020 0.2428 0.2256; 0.3332 0.1743 0.4740; 0.5100 0.4098 0.4762; 0.3293 0.9907 0.7204; 0.5122 0.2424 0.7266; 0.3252 0.1693 0.9689; 0.4971 0.4243 0.9703; 0.3398 0.4938 0.2227; 0.5032 0.7585 0.2243; 0.3435 0.6734 0.4730; 0.5134 0.9093 0.4753; 0.3259 0.4947 0.7216; 0.5128 0.7512 0.7208; 0.3425 0.6608 0.9707; 0.5020 0.9003 0.9691; 0.6698 0.9993 0.2240; 0.8345 0.2355 0.2266; 0.6674 0.1618 0.4610; 0.8316 0.4126 0.4742; 0.6727 0.0001 0.7206; 0.8314 0.2489 0.7192; 0.6758 0.1682 0.9878; 0.8230 0.4113 0.9716; 0.6556 0.4928 0.2261; 0.8399 0.7602 0.2218; 0.6660 0.6673 0.4729; 0.8356 0.9179 0.4836; 0.6801 0.5074 0.7205; 0.8346 0.7579 0.7192; 0.6596 0.6630 0.9739; 0.8457 0.9260 0.9575"}}, "run_times": ["one route's r²SCAN+rVV10 relaxations and elastic bands in our DFT code, with starts and steps from PET-MAD (96 atoms): 671 s on 8 vCPUs (AMD EPYC).", "a search for paths with PET-MAD, and its r²SCAN+rVV10 saddles in our DFT code, 2 runs (96 atoms): 2,897 to 5,090 s each on 16 vCPUs (AMD EPYC).", "r²SCAN+rVV10 single points in our DFT code, with a search for lower electronic states and Bader charges (96 atoms): 584 s on 16 vCPUs (AMD EPYC).", "the phases, bands and saddle relaxed again in r²SCAN, in our DFT code, with steps from PET-MAD (96 atoms): 693 s on 8 vCPUs (AMD EPYC).", "r²SCAN single points in our DFT code, with a search for lower electronic states (96 atoms): 254 s on 16 vCPUs (AMD EPYC).", "the phases, bands and saddle relaxed again in PBEsol, in our DFT code, with steps from PET-MAD (96 atoms): 516 s on 8 vCPUs (AMD EPYC).", "PBEsol single points in our DFT code, with a search for lower electronic states (96 atoms): 69 s on 16 vCPUs (AMD EPYC).", "the phases, bands and saddle relaxed again in LDA, in our DFT code, with steps from PET-MAD (96 atoms): 495 s on 8 vCPUs (AMD EPYC).", "LDA single points in our DFT code, with a search for lower electronic states (96 atoms): 53 s on 16 vCPUs (AMD EPYC).", "HSE06 single points in our DFT code, with a search for lower electronic states (96 atoms): 50 s on one H200.", "r²SCAN+rVV10 single points in our DFT code, with a search for lower electronic states and Berry phases (96 atoms): 373 s on 16 vCPUs (AMD EPYC).", "r²SCAN single points in our DFT code, with a search for lower electronic states and Berry phases (96 atoms): 418 s on 16 vCPUs (AMD EPYC).", "PBEsol single points in our DFT code, with a search for lower electronic states and Berry phases (96 atoms): 130 s on 16 vCPUs (AMD EPYC).", "LDA single points in our DFT code, with a search for lower electronic states and Berry phases (96 atoms): 123 s on 16 vCPUs (AMD EPYC)."]}